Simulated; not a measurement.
{"title": "A matched pair for the selective deposition of Mo: Mo(PhEt)₂, with SiMe₂(NMe₂)₂ as the inhibitor, on W(110) and on Si₃N₄", "precursor": "Mo(PhEt)₂ [bis(ethylbenzene)molybdenum]", "inhibitor": "SiMe₂(NMe₂)₂ [bis(dimethylamino)dimethylsilane]", "co-reactant": "H₂ [hydrogen]", "series": ["Selective deposition: each precursor, after SiMe₂(NMe₂)₂ [bis(dimethylamino)dimethylsilane], on two surfaces. The first is bare W(110), and the second is amorphous Si₃N₄ with 4.3 NH₂ and 4.3 NH per nm²", "Selective deposition: Mo(PhEt)₂ [bis(ethylbenzene)molybdenum], after each inhibitor, on two surfaces. The first is bare W(110), and the second is amorphous Si₃N₄ with 4.3 NH₂ and 4.3 NH per nm²"], "method": "Plane-wave PAW DFT, on periodic slabs. Learned potentials quenched any glass and proposed the poses and paths, and r²SCAN+rVV10 refined the lowest, so it gives the structures, bond lengths and charges. The other functionals' energies are single points on those structures, with hybrids only where the slab has a gap. A lower pose or path may exist, and only a few sorts of first reaction were searched. On a layer those were up to three sorts at what is left of the surface, and one attack on the inhibitor.", "known_errors": "Such calculations failed our test of whether they predict a measured selectivity. A kinetic rule, which we fixed beforehand, turned their energies into a call of growth on one surface, on the other, or with no selectivity. It was right for 22 of 50 published cases (44%), where always saying “no selectivity” is right for 25. Of the 25 selective cases it got 6 and had 3 backwards, and it called 9 of the other 25 selective. Where all the functionals agreed it was right for 19 of 38. On 24 further cases it got 11, as does that same guess. This tests the slabs, the energies and that rule together, and says nothing of any one energy's accuracy. The simpler comparisons of rates that are given here weren't tested themselves, and neither they nor the methods' agreement should be read as a forecast of whether or where a film grows. Each surface is one small, ideal patch, which is taken to stay as it is. A rate is that of the most reactive site that was found, however scarce, so a face with few such sites can seem as reactive as one with many. Steps, grain boundaries, dirt, later reactions, the precursor's decomposition in the gas and the growth of nuclei are left out, so a ratio of first steps' rates isn't a film's selectivity. This method's transition states missed our check against measurements: r²SCAN+rVV10 put 18 of 19, mostly of small molecules on silicon and metals, lower against the gas than experiments do, and was off by 0.38 eV on average (76% of their mean size, or 3.7 decades in a rate at 250 °C), and rev-vdW-DF2 by 0.30 eV (59%). A second check judged r²SCAN+rVV10's mean errors by pass marks that we fixed beforehand. Its measurements are mostly of small molecules, and its desorptions mostly of weakly bound ones, near 200 K. The 55 free-energy barriers to desorption from metals were 22% off, mostly too high, which passes, but is no better than guessing one value for all (rev-vdW-DF2 was 30% off, mostly too low, and misses). Without Au and Ag r²SCAN+rVV10's error is 32%, which would miss. The 31 on bare oxides and graphite were 18% off, which passes (rev-vdW-DF2 was 29% off, and misses). The 20 prefactors of desorption were 1.5 decades off, mostly too high, which only just passes, but is no better than guessing one value for all. The 16 free-energy barriers to a first reaction on metals were 26% off, mostly too low, which misses (rev-vdW-DF2 was 26% off, mostly too low, and misses). The 14 free-energy barriers to a layer's decomposition on metals were 51% off, mostly too high, which misses, and is no better than guessing one value for all (rev-vdW-DF2 was 50% off, and misses). The worst was four times too high, in a perfect layer that left its fragments no free site, and 3 more layers gave no value. The 10 chances that a precursor reacts at a collision were 4.2 decades off, too high in 8, which misses, and is no better than guessing one value for all (rev-vdW-DF2 was 4.0 decades off, too high in 8, and misses). About half of those references are our estimates from the dose that saturates a face, whereas the calculation is for its best site. The 12 chances that H₂ or CH₄ reacts at a collision with a metal were 1.6 decades off, too high in 12, which passes (rev-vdW-DF2 was 1.0 decades off, too high in 10, and passes). The 43 full layers' densities were 27% off, which misses. On metals the outcome was right for 42 of 43 molecules that react on heating, and 18 of 27 that leave whole, which misses. Another 5 of its slowest cases hadn't ended. No rate was checked for a precursor of Mo, Ru or Hf, on a native oxide, or for any precursor on a layer. The Si₃N₄ slab isn't in its lowest form. The values here count from the slab as it was prepared, unless they say otherwise.", "definitions": "Energies are electronic ones, in eV, with no zero-point term. A binding energy, a top and a reaction energy count from the surface and the molecule apart, and are negative where they lie lower. A reaction's top is its highest saddle, or what stands in for one, and its products may lie higher still. Its barrier is that top above the whole molecule's bound state, as it's given. No barrier was searched between that state and the gas or a path's start, so the desorption barrier is taken as the binding's size. A reaction's values are those of the site where its path was followed, and its product may lie lower at another. A table of the fastest reaction's rates takes each method's own fastest at each temperature. But on a layer each reaction's way in from the gas was followed too, and gives the top where it's the harder step. A layer's loss counts from the intact layer, with any co-reactant apart. It's that of one of the better-held molecules, so a weaker one may go sooner, and the last ones later. A method that has no value for it is given r²SCAN+rVV10's in the fates. Those and the uptakes are a freshly dosed layer's, before any co-reactant. A star marks what is bound to the surface, and ·H a molecule or ligand that has taken up a hydrogen.", "rates": {"about": "Rates are by transition-state theory, from each named method's energies on r²SCAN+rVV10's structures, with a value for each temperature. The spread is the range of the methods' logarithms. rev-vdW-DF2 and optB88-vdW are close kin, so their agreement shows little. Gases are ideal, with their translation, rigid rotation, symmetry number and spin. Calculated vibrations are r²SCAN+rVV10's harmonic ones, of the whole molecule and of the surface's light atoms that it engages. A small imaginary one counts as real, and any under 50 cm⁻¹ is raised to that. Estimated vibrations come from a rule of ours, which turns a gas's rigid motions into soft vibrations and is fitted to calculated ones, so their prefactors are only typical ones. On 919 calculated states, most of them outside that fit, it misses the free energy's thermal part by 12% on average (about 13-fold in a rate at 280 °C), and by far more with bulky ligands, so it's shifted to match a like calculated state where there is one. For a bulky precursor that is bonded or reacting on an insulator's layer, that shift instead comes from fits of ours to how tightly its structure is held, made on about 4,000 calculated states. With each face left out in turn, they miss those states' thermal part by 5% on average (about threefold in a rate at 250 °C). They're less sure in the most crowded states, and at a top that is no saddle. On a conductor's layer the same fits are used, and are less sure, since they were made on insulators. They're corrected there by half of their mean miss on the clean face, for that precursor or else for others. Every site is taken to cover 0.2 nm², to match the calculated one, to ignore its neighbours and to trap each molecule that strikes it while it's empty. Desorption follows from that by detailed balance. “At once” marks a constant over kT/h, about 10¹³ s⁻¹, where this theory fails and no spread is given. A reaction's rate is how fast an unreacted site is converted for good, if that were its only reaction. A product can fall back until its by-product leaves, or until a further step uses it up, which is assumed to take a second. Only the time that a site spends unreacted is counted, so a rate can exceed that step's. A layer's group that leaves as a molecule counts as lost only once it's in the gas. An H atom that splits off an arriving molecule on a metal is assumed not to return. The rate includes the wait for a molecule, so it can't exceed the collisions, and methods that all reach that limit may still differ on the barrier. Tunnelling, other conformers and a weakly bound molecule's free gliding are left out, so the spread isn't the whole error. These are single steps on an ideal face, and not rates of growth.", "celsius": [150, 250, 350], "pressures_Pa": {"precursor": 10, "inhibitor": 100, "co-reactant": 100}}, "surfaces": {"W(110)": {"is": "bare W(110)", "work_function_eV": {"r²SCAN+rVV10": 4.99}}, "Si₃N₄": {"is": "amorphous Si₃N₄ with 4.3 NH₂ and 4.3 NH per nm²", "note": "This is one patch of 1.2 nm² of one glass, whose sites differ from each other and from other patches'. Its top has tetrahedra that share an edge, which may be unusually reactive.", "slab's_band_edges_from_the_vacuum_eV": {"r²SCAN+rVV10": {"highest_filled": -4.53, "lowest_empty": -0.76}, "HSE06-D3(BJ)": {"highest_filled": -5.15, "lowest_empty": -0.75}}}}, "precursor_on_the_clean_surfaces": {"W(110)": {"cell": "1.13 nm², 64 atoms before the gas, 3×3 k-points and 510 eV", "doubts": ["Some of these results are doubtful; see the notes after them."], "whole_molecule": {"held_by": "4 bonds between its Mo and the face's W and 9 bonds between its C and the face's W", "shortest_distances_Å": {"its Mo to the face's W": 2.65, "its C to the face's W": 2.22}, "its_most_stretched_bond": "Mo–C, by 135%", "bader_charge_of_the_bound_molecule_e": -1.42, "binding_energy_eV": {"r²SCAN+rVV10": -4.71, "rev-vdW-DF2": -4.07, "optB88-vdW": -3.85, "spread": "0.86 eV (18%)"}, "vibrations": "calculated", "desorption": {"log10_rate_constant_per_second": {"r²SCAN+rVV10": [-39.1, -28.1, -20.8], "rev-vdW-DF2": [-31.5, -22.0, -15.6], "optB88-vdW": [-28.8, -19.8, -13.8], "spread": [10.3, 8.3, 7.0]}}}, "fastest_reaction_by_r²SCAN+rVV10_at_250_C": {"equation": "Mo(PhEt)₂ → C₁₆H₁₉Mo* + H*, by C–H scission", "doubts": ["Its top is the highest structure on the lowest way through all that DFT's search calculated, and may be no true saddle.", "Some of these results are doubtful; see the notes after them."], "sort": "scission of one of its C–H bonds", "lengths_at_its_top_Å": {"C–H, parting": 1.53}, "bader_charge_of_the_gas's_atoms_at_its_end_e": -2.12, "reaction_energy_eV": {"r²SCAN+rVV10": -5.21, "rev-vdW-DF2": -4.49, "optB88-vdW": -4.25, "spread": "0.96 eV (18%)"}, "vibrations": "calculated", "notes_on_the_results": {"doubts": ["An approximate top stands in for its transition state, so its rate is rough.", "On its path the molecule comes near its periodic image, so the values include that contact.", "Its reaction energy is that of a lower form of the product, to which no way was calculated."]}}, "notes_on_the_results": {"doubts": ["The bound molecule comes within 1.8 Å of its periodic image, so its energy includes that contact.", "The bound molecule has a bond far longer than in the gas (Mo–C, by 135%), so it's only loosely called whole. Its binding, and the barriers that count from it, are those of a molecule that has already opened or partly come apart."]}}}, "inhibitor_on_the_clean_surfaces": {"W(110)": {"cell": "1.13 nm², 64 atoms before the gas, 3×3 k-points and 510 eV", "whole_molecule": {"held_by": "2 bonds between its N and the face's W", "shortest_distances_Å": {"its N to the face's W": 2.38}, "its_most_stretched_bond": "Si–N, by 5%", "bader_charge_of_the_bound_molecule_e": -0.11, "binding_energy_eV": {"r²SCAN+rVV10": -1.95, "rev-vdW-DF2": -1.6, "optB88-vdW": -1.61, "spread": "0.35 eV (18%)"}, "vibrations": "calculated", "desorption": {"log10_prefactor_per_second_at_250_C": 20.9, "log10_rate_constant_per_second": {"r²SCAN+rVV10": [-1.4, 2.9, 5.7], "rev-vdW-DF2": [2.7, 6.2, 8.5], "optB88-vdW": [2.5, 6.1, 8.4], "spread": [4.1, 3.3, 2.8]}}}, "fastest_reaction_by_r²SCAN+rVV10_at_250_C": {"equation": "SiMe₂(NMe₂)₂ → C₆H₁₇N₂Si* + H*, by C–H scission", "sort": "scission of one of its C–H bonds", "lengths_at_its_top_Å": {"C–H, parting": 1.41}, "bader_charge_of_the_gas's_atoms_at_its_end_e": -0.96, "barrier_eV": {"r²SCAN+rVV10": 0.21, "rev-vdW-DF2": 0.23, "optB88-vdW": 0.34, "spread": "0.13 eV (62%)"}, "top_eV": {"r²SCAN+rVV10": -1.74, "rev-vdW-DF2": -1.37, "optB88-vdW": -1.27, "spread": "0.47 eV (27%)"}, "vibrations": "calculated and estimated", "log10_prefactor_per_second_at_250_C": 12.4}, "log10_rate_of_the_fastest_reaction_per_site_per_second": {"r²SCAN+rVV10": [5.3, 5.3, 5.2], "rev-vdW-DF2": [5.3, 5.3, 5.2], "optB88-vdW": [5.3, 5.3, 5.2], "spread": [0.0, 0.0, 0.0]}, "other_reactions": [{"equation": "SiMe₂(NMe₂)₂ → SiMe₂(NMe₂)* + NMe₂*", "doubts": ["Some of these results are doubtful; see the notes after them."], "r²SCAN+rVV10": {"top_eV": -1.76}, "notes_on_the_results": {"doubts": ["On its path the molecule comes near its periodic image, so the values include that contact.", "Its reaction energy is that of a lower form of the product, to which no way was calculated."]}}]}, "Si₃N₄": {"cell": "1.16 nm², 105 atoms before the gas, 1×1 k-points and 510 eV", "whole_molecule": {"held_by": "1 hydrogen bond between its N and the face's H", "shortest_distances_Å": {"its N to the face's H": 2.31}, "bader_charge_of_the_bound_molecule_e": 0.0, "binding_energy_eV": {"r²SCAN+rVV10": -0.75, "rev-vdW-DF2": -0.66, "HSE06-D3(BJ)": -0.81, "ωB97M-V": -0.87}, "vibrations": "calculated", "desorption": {"log10_rate_constant_per_second": {"r²SCAN+rVV10": [10.6, 12.0, 13.0], "rev-vdW-DF2": [11.7, 12.9, "at once"], "optB88-vdW": [8.6, 10.4, 11.7], "HSE06-D3(BJ)": [9.9, 11.5, 12.5], "ωB97M-V": [9.2, 11.0, 12.1], "spread": [3.1, 2.5, null]}}}, "fastest_reaction_by_r²SCAN+rVV10_at_250_C": {"equation": "N–H* + SiMe₂(NMe₂)₂ → N–SiMe₂(NMe₂)* + HNMe₂", "sort": "exchange of its NMe₂ with the face's N–H", "lengths_at_its_top_Å": {"N–H, parting": 1.69, "H–N, forming": 1.07, "Si–N, forming": 2.45}, "barrier_eV": {"r²SCAN+rVV10": 1.43, "rev-vdW-DF2": 1.38, "optB88-vdW": 1.43, "HSE06-D3(BJ)": 1.43, "ωB97M-V": 1.49, "spread": "0.11 eV (8%)"}, "top_eV": {"r²SCAN+rVV10": 0.68, "rev-vdW-DF2": 0.72, "optB88-vdW": 0.5, "HSE06-D3(BJ)": 0.61, "ωB97M-V": 0.62, "spread": "0.22 eV (32%)"}, "desorption_barrier_of_the_by_product_eV": {"r²SCAN+rVV10": 0.43, "rev-vdW-DF2": 0.41, "optB88-vdW": 0.52, "HSE06-D3(BJ)": 0.48, "ωB97M-V": 0.45, "spread": "0.11 eV (26%)"}, "vibrations": "calculated", "log10_prefactor_per_second_at_250_C": 11.3}, "log10_rate_of_the_fastest_reaction_per_site_per_second": {"r²SCAN+rVV10": [-10.9, -9.2, -8.0], "rev-vdW-DF2": [-11.4, -9.6, -8.3], "optB88-vdW": [-8.8, -7.5, -6.6], "HSE06-D3(BJ)": [-10.1, -8.6, -7.5], "ωB97M-V": [-10.3, -8.7, -7.6], "spread": [2.6, 2.1, 1.7]}}}, "inhibitor_layers": {"W(110)": {"form": "a layer of SiC₄H₁₂N and C₂H₆N from SiMe₂(NMe₂)₂, held by Si–W and N–W bonds (SiMe₂(NMe₂)₂ → SiC₄H₁₂N* + C₂H₆N*)", "molecules_in_the_cell": 2, "molecules_per_nm2": 1.3, "height_Å": 4.6, "bonds_to_the_face_of_its_largest_fragment": {"Si–W": {"for_each_molecule": 2.0, "mean_Å": 2.73}, "N–W": {"for_each_molecule": 1.0, "mean_Å": 2.28}}, "share_of_the_face_hidden_from_above": 0.83, "widest_opening_from_above_Å": 2.0, "widest_opening_with_one_missing_Å": 6.2, "energy_of_adding_the_first_eV": {"r²SCAN+rVV10": -3.34, "rev-vdW-DF2": -3.0, "optB88-vdW": -2.93, "spread": "0.41 eV (12%)"}, "loss_by_heat": {"equation": "C₄H₁₂NSi* → CH₃* + C₃H₉NSi*", "doubts": ["Only the scission of one of each molecule's Si–C bonds was searched. Its other bonds may part far sooner.", "Some of these results are doubtful; see the notes after them."], "top_eV": {"r²SCAN+rVV10": 0.74, "rev-vdW-DF2": 0.73, "optB88-vdW": 0.76, "spread": "0.03 eV (4%)"}, "reaction_energy_eV": {"r²SCAN+rVV10": 0.48, "rev-vdW-DF2": 0.46, "optB88-vdW": 0.49, "spread": "0.03 eV (6%)"}, "vibrations": "calculated and estimated", "log10_rate_of_crossing_its_top_per_molecule_per_second": {"r²SCAN+rVV10": [4.2, 5.9, 7.0], "rev-vdW-DF2": [4.4, 6.0, 7.1], "optB88-vdW": [4.0, 5.7, 6.9], "spread": [0.4, 0.3, 0.2]}, "notes_on_the_results": {"doubts": ["By r²SCAN+rVV10 at 250 °C its product mostly falls back, so its rate of crossing is an upper limit on its decomposing by this path.", "In C₄H₁₂NSi* → CH₃* + C₃H₉NSi* nothing was followed to the gas. Its products lie where the path ended, which may be far above their lowest places. So the molecule may decompose nearly as fast as it crosses that top."]}}}, "Si₃N₄": {"no_layer": "No layer was built, since by r²SCAN+rVV10 the whole molecule leaves within a second even at 100 °C, and no reaction that was found would leave a lasting product within an hour at 1 kPa and up to 400 °C."}}, "precursor_on_a_full_layer": {"W(110)": {"note": "These take the layer as given, though r²SCAN+rVV10 doesn't show it to stay at 150 or 250 or 350 °C.", "cell": "1.48 nm², with 138 atoms in the slab and its layer, 2×2 k-points and a cutoff of 510 eV", "not_searched": ["No attack on the inhibitor was searched, since none of the usual sorts suits it and this precursor."], "whole_molecule": {"held_by": "no bond or hydrogen bond, going by distances", "shortest_distances_Å": {"its C to an inhibitor's H": 2.54}, "height_of_its_Mo_above_the_undisturbed_layer's_highest_heavy_atom_Å": 3.0, "bader_charge_of_the_bound_molecule_e": 0.05, "binding_energy_eV": {"r²SCAN+rVV10": -0.82, "rev-vdW-DF2": -0.68, "optB88-vdW": -0.98, "spread": "0.30 eV (37%)"}, "vibrations": "estimated", "desorption": {"log10_prefactor_per_second_at_250_C": 18.4, "log10_rate_constant_per_second": {"r²SCAN+rVV10": [10.0, 11.7, 12.7], "rev-vdW-DF2": [11.6, 13.0, "at once"], "optB88-vdW": [8.1, 10.1, 11.4], "spread": [3.5, 2.9, null]}}}, "fastest_reaction_by_r²SCAN+rVV10_at_250_C": {"equation": "Mo(PhEt)₂ → C₁₆H₁₉Mo* + H*, by C–H scission", "doubts": ["Some of these results are doubtful; see the notes after them."], "sort": "scission of one of its C–H bonds", "lengths_at_its_top_Å": {"C–H, parting": 1.5}, "barrier_eV": {"r²SCAN+rVV10": 1.37, "rev-vdW-DF2": 1.4, "optB88-vdW": 1.51, "spread": "0.14 eV (10%)"}, "top_eV": {"r²SCAN+rVV10": 0.55, "rev-vdW-DF2": 0.71, "optB88-vdW": 0.52, "spread": "0.19 eV (35%)"}, "reaction_energy_eV": {"rev-vdW-DF2": -0.56, "optB88-vdW": -0.69}, "vibrations": "estimated", "log10_prefactor_per_second_at_250_C": 12.7, "notes_on_the_results": {"doubts": ["The search moved inhibitors by up to 2.6 Å across the face, and the energies include that. No barrier to those moves was calculated, so the layer may block more than this shows."]}}, "log10_rate_of_the_fastest_reaction_per_site_per_second": {"r²SCAN+rVV10": [-6.8, -5.9, -5.2], "rev-vdW-DF2": [-8.7, -7.4, -6.5], "optB88-vdW": [-6.4, -5.6, -5.0], "spread": [2.3, 1.8, 1.5]}}}, "precursor_on_a_layer_with_one_molecule_missing": {"W(110)": {"note": "These take the layer as given, though r²SCAN+rVV10 doesn't show it to stay at 150 or 250 or 350 °C.", "cell": "1.48 nm², with 111 atoms in the slab and its layer, 2×2 k-points and a cutoff of 510 eV", "doubts": ["Some of these results are doubtful; see the notes after them."], "not_searched": ["No further reaction was searched, since in the learned potential the precursor reacts freely with the face itself."], "whole_molecule": {"held_by": "bonding of its Mo to the face's W, bonding of its C to the face's W and bonding of its H to the face's W", "shortest_distances_Å": {"its C to the face's W": 2.22}, "height_of_its_Mo_above_the_undisturbed_layer's_highest_heavy_atom_Å": -1.6, "bader_charge_of_the_bound_molecule_e": -1.05, "binding_energy_eV": {"r²SCAN+rVV10": -3.01, "rev-vdW-DF2": -2.42, "optB88-vdW": -2.61, "spread": "0.59 eV (20%)"}, "vibrations": "estimated", "desorption": {"log10_prefactor_per_second_at_250_C": 17.5, "log10_rate_constant_per_second": {"r²SCAN+rVV10": [-18.7, -11.7, -7.1], "rev-vdW-DF2": [-11.7, -6.1, -2.3], "optB88-vdW": [-13.9, -7.9, -3.8], "spread": [7.0, 5.6, 4.8]}}}, "fastest_reaction_by_r²SCAN+rVV10_at_250_C": {"equation": "Mo(PhEt)₂ → C₁₆H₁₉Mo* + H*, by C–H scission", "sort": "scission of one of its C–H bonds", "lengths_at_its_top_Å": {"C–H, parting": 1.37}, "barrier_eV": {"r²SCAN+rVV10": 0.53, "rev-vdW-DF2": 0.52, "optB88-vdW": 0.87, "spread": "0.35 eV (66%)"}, "top_eV": {"r²SCAN+rVV10": -2.48, "rev-vdW-DF2": -1.9, "optB88-vdW": -1.73, "spread": "0.75 eV (30%)"}, "reaction_energy_eV": {"r²SCAN+rVV10": -3.6, "rev-vdW-DF2": -2.92, "optB88-vdW": -2.75, "spread": "0.85 eV (24%)"}, "vibrations": "estimated", "log10_prefactor_per_second_at_250_C": 10.7}, "log10_rate_of_the_fastest_reaction_per_site_per_second": {"r²SCAN+rVV10": [4.2, 4.1, 4.1], "rev-vdW-DF2": [4.2, 4.1, 4.1], "optB88-vdW": [2.1, 3.6, 4.0], "spread": [2.1, 0.5, 0.1]}, "notes_on_the_results": {"doubts": ["The bound precursor comes within 2.5 Å of its periodic image, so its energy includes that contact."]}}}}